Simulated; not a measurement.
{"formula": "Zr5Ru4Ir", "space_group": "P4/mmm", "property": "plasma frequency and Fermi velocity", "method": {"name": "r²SCAN", "program": "The DFT code and BoltzTraP2 26.3.1", "known_error": "In our tests on 28 metals, its plasma frequencies missed the measured ones by 13% in the median and were mostly too high, most of all in the magnets Fe and FeSn, at 1.7 and 2.6 times the measured."}, "notes": ["The sums over the Fermi surface are at 300 K, without spin–orbit coupling. The plasma frequency is Drude's, unscreened. All electrons are taken to have one mean free path λ, which isn't calculated. Correlations that make electrons heavier are left out."], "caution": "Some of these results are doubtful; see the notes after them.", "structure": {"cell": {"a": 3.277, "c": 16.215}, "sites": [["Zr", "1a", 0, 0, 0], ["Zr", "2g", 0, 0, 0.1998], ["Zr", "2g", 0, 0, 0.3995], ["Ru", "2h", 0.5, 0.5, 0.1003], ["Ru", "2h", 0.5, 0.5, 0.3007], ["Ir", "1d", 0.5, 0.5, 0.5]], "relaxed_in": "r²SCAN", "starting_structure": "a calculated one from the Alexandria database"}, "values": {"plasma_frequency_eV": 4.22, "rms_fermi_velocity_1e5_m_per_s": 5.7, "resistivity_times_mean_free_path_1e-16_ohm_m2": 17.0, "lowest_plasma_frequency_eV": 3.82, "highest_plasma_frequency_eV": 4.41, "resistivity_times_mean_free_path_along_best_axis_1e-16_ohm_m2": 15.5, "resistivity_times_mean_free_path_along_worst_axis_1e-16_ohm_m2": 21.3}, "ground_state": {"method": "r²SCAN", "program": "dft", "energy_above_hull_meV_per_atom": 22, "magnetic_order": "none"}, "notes_on_the_results": {"notes": ["The plasma frequency is 4.41 eV in the ab plane and 3.82 along c, with a root mean square of 4.22. On their own k-mesh, these sums have 0.37 states per eV and atom at the Fermi level.", "The resistivity times λ is 15.5 × 10⁻¹⁶ Ω m² in the ab plane and 21.3 along c, with a harmonic mean of 17.0.", "A check of the slopes at some points suggests that the interpolation makes the plasma frequency about 3% too low."]}, "run_times": {"this_property": ["r²SCAN single point with band energies (10 atoms, 288 k-points, bands at 56 k-points): 22 s on 4 vCPUs (AMD EPYC).", "r²SCAN single point with band energies, 29 runs (10 atoms, 288 k-points): from 10 s (bands at 128 k-points) to 53 s (bands at 1,072 k-points) on 16 vCPUs, summing to 12 min.", "BoltzTraP2, band interpolation and Boltzmann transport, 5 runs (10 atoms, 11 bands): from 6 s (56 irreducible k-points) to 33 s (1,890 irreducible k-points) on 4 vCPUs (AMD EPYC), summing to 65 s.", "BoltzTraP2, band interpolation and Boltzmann transport, 2 runs (10 atoms, 11 bands): 2.4 min (5,166 irreducible k-points) and 18 min (13,940 irreducible k-points) on 32 vCPUs.", "Together these used 14 vCPU-hours."]}}